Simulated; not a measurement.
{"formula": "Dy(OH)3", "space_group": "P6_3/m", "property": "elastic stiffness", "method": {"name": "r²SCAN, from the stresses under strains of about 1% with the atoms relaxed, at 0 K", "program": "our DFT code", "known_error": "In our tests of r²SCAN on semiconductors and insulators without moments, the bulk modulus was typically 6% from the measured one (167 crystals), and the shear modulus 4%, mostly too high (57)."}, "notes": ["The constants are the independent ones, in Voigt's notation, with x along a and y in the plane of a and b.", "The first three moduli are a polycrystal's, as Hill's means of Reuss's and Voigt's bounds, and they give the sound speeds and the Debye temperature. The hydrostatic bulk modulus is a single crystal's, in the limit of zero pressure. The minimum conductivity is Cahill's estimate of what vibrations alone would carry in the same solid fully disordered, at high temperature, and isn't the crystal's.", "An elastically stable crystal can still have unstable vibrations.", "With 4f held in the core, any softening from those electrons' order or their response to a strain is left out. In our tests on 19 such crystals of trivalent lanthanides, eight of them elements, the bulk modulus was typically 4% from the measured one.", "The remaining notes are on the crystal's structure and ground state.", "Dy is calculated as trivalent, with its 4f electrons held in the core, so their moment and levels are left out. Its PAW file is pslibrary's, regenerated with an added f projector that was set by agreement with VASP.", "The gap in r²SCAN is usually too narrow, but the 4f levels that are left out, above all Pr's and Tb's, can really lie inside a wide gap, and make the real one narrower still."], "caution": "The crystal's structure or ground state is in some doubt; see the notes after the results.", "structure": {"cell": {"a": 6.253, "c": 3.527}, "sites": [["Dy", "2c", "1/3", "2/3", 0.25], ["O", "6h", 0.3955, 0.0837, 0.25], ["H", "6h", 0.2762, 0.1381, 0.25]], "relaxed_in": "r²SCAN", "starting_structure": "a measured one from the Crystallography Open Database"}, "values": {"bulk_modulus_GPa": 86.4, "shear_modulus_GPa": 36.3, "young_modulus_GPa": 95.5, "poisson_ratio": 0.32, "elastically_stable": true, "elastic_constants_GPa": {"C11": 123, "C12": 50.1, "C13": 66.3, "C33": 190, "C44": 31.8}, "density_g_per_cm3": 5.94, "hydrostatic_bulk_modulus_GPa": 83.7, "bulk_modulus_bounds_GPa": [83.7, 89.0], "shear_modulus_bounds_GPa": [35.7, 36.9], "universal_anisotropy_index": 0.23, "bulk_over_shear_modulus": 2.38, "young_moduli_along_x_y_z_GPa": [92.7, 92.7, 139], "linear_compressibilities_along_x_y_z_per_TPa": [5.13, 5.13, 1.69], "longitudinal_sound_speed_km_per_s": 4.76, "transverse_sound_speed_km_per_s": 2.47, "mean_sound_speed_km_per_s": 2.77, "debye_temperature_K": 403, "minimum_lattice_thermal_conductivity_W_per_m_K": 1.3}, "measured": ["Measured: density 5780 kg/m³ (hexagonal).", "Measured: density 5.86 g/cm³."], "ground_state": {"method": "r²SCAN", "program": "our DFT code", "energy_above_hull_meV_per_atom": 0, "magnetic_order_without_4f_moments": "none"}, "notes_on_the_results": {"notes": ["The remaining notes are on the crystal's structure and ground state.", "Learned potentials relaxed some other structures of this formula and put them higher, and DFT didn't calculate them, so one may still be lower."]}, "run_times": {"this_property": ["Our DFT code, r²SCAN relaxation in a fixed cell for the elastic constants, 5 runs (14 atoms, 200 k-points): from 7 s (4 steps) to 18 s (5 steps) on 16 vCPUs (AMD EPYC), summing to 59 s."]}}